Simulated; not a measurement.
{"formula": "V2PdPt9", "space_group": "P4/mmm", "property": "altermagnetism and spin splitting", "method": {"name": "r²SCAN", "program": "dft", "known_error": "Its classing of a given order agreed with a second analysis for all 137 antiferromagnets in our tests, so it is as sure as the calculated order and structure."}, "notes": ["The values leave out spin–orbit coupling.", "The remaining notes are on the crystal's structure and ground state.", "r²SCAN can give a metal moments that are too large, or that the real one lacks, and can choose the wrong order."], "values": {"is_altermagnet": false, "largest_spin_moment_within_a_sphere_μB": 1.38}, "structure": {"cell": {"a": 3.892, "c": 11.783}, "sites": [["V", "2g", 0, 0, 0.3274], ["Pd", "1a", 0, 0, 0], ["Pt", "1c", 0.5, 0.5, 0], ["Pt", "2e", 0, 0.5, 0.5], ["Pt", "2h", 0.5, 0.5, 0.337], ["Pt", "4i", 0, 0.5, 0.1735]], "relaxed_in": "r²SCAN", "starting_structure": "a calculated one from the Alexandria database"}, "ground_state": {"method": "r²SCAN", "program": "dft", "energy_above_hull_meV_per_atom": 0, "magnetic_order": "antiferromagnetic"}, "notes_on_the_results": {"notes": ["In the calculated order, spins are parallel out to 3.89 Å, and opposed in all of the V–V pairs at 4.07 Å and in none at 5.50 Å. The real crystal's pattern can be another.", "It isn't an altermagnet, since an inversion takes one spin's atoms to the other's, which makes the two spins' bands the same at every k-point. None of the orders that were searched is one."]}}